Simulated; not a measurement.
{"formula": "Y3RhZn8", "space_group": "R3m", "property": "Bader charges", "method": {"name": "r²SCAN, with Bader's analysis of the density", "program": "our DFT code", "known_error": "In our tests on over 100 crystals, our DFT code's and VASP's mean charges of an element differed by 0.01 e in the median, and by about 0.3 e at most, in perchlorates, where our DFT code's match a calculation with all the electrons."}, "notes": ["Sites are numbered by element in the order of the structure's list, and are given only where an element's atoms differ by 0.05 e or more.", "A Bader charge is not an oxidation state: in a salt it's usually smaller, and in an alloy it also counts how the atoms share the space.", "Our own script averages the atoms' charges, and gives any maximum of the density on a bond between two like atoms of a non-metal or metalloid to those atoms.", "Electrons between the atoms, as in an electride, count as an atom's unless the density has a maximum there."], "values": {"mean_charges_e": {"Y": 1.53, "Rh": -0.88, "Zn": -0.46}, "charges_of_unlike_sites_e": {"Y1": 1.61, "Y2": 1.47, "Y3": 1.51, "Zn1": -0.21, "Zn2": -0.94, "Zn3": -0.33, "Zn4": -0.53}, "mean_basin_volumes_Å3": {"Y": 15.9, "Rh": 22.5, "Zn": 17.3}}, "structure": {"cell": {"a": 5.221, "c": 26.534}, "sites": [["Y", "3a", 0, 0, 0], ["Y", "3a", 0, 0, 0.126], ["Y", "3a", 0, 0, 0.5163], ["Rh", "3a", 0, 0, 0.6213], ["Zn", "3a", 0, 0, 0.3163], ["Zn", "3a", 0, 0, 0.8195], ["Zn", "9b", 0.1676, 0.8324, 0.9039], ["Zn", "9b", 0.1686, 0.8314, 0.3978]], "relaxed_in": "r²SCAN", "starting_structure": "a calculated one from the Alexandria database"}, "ground_state": {"method": "r²SCAN", "program": "our DFT code", "energy_above_hull_meV_per_atom": 91, "magnetic_order": "none"}, "run_times": {"this_property": ["Our DFT code, r²SCAN single point with Bader charges (12 atoms, 500 k-points): 54 s on 4 vCPUs (Intel Xeon)."]}}